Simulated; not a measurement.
{"material": "ScGe on 6H-SiC(0001)", "family": "contacts to silicon carbide", "design": {"semiconductor": "6H-SiC", "face": "(0001)", "contact": "ScGe"}, "name": "ScGe on 6H-SiC(0001)", "semiconductor": "6H-SiC", "semiconductor_face": "(0001)", "contact": "ScGe", "contact_structure": "CrB type", "contact_space_group": "Cmcm", "spin": "none, so any magnetic order is left out", "terminating_element": null, "segregated_element": null, "method": "Periodic cells of alternating semiconductor and contact, each with two interfaces and its own orientation of the contact, which takes the strain. The learned potential PET-MAD chose each cell's endings and arrangement. Our DFT code then relaxed all but the semiconductor's middle in r²SCAN (PAW, 480 eV). A barrier joins r²SCAN's Fermi level to the bulk's HSE06 band edges through the electrostatic potential in that middle, with spin–orbit coupling in the valence edge. It is the named face's, and the interface energy is the mean of that face's and the opposite one's. The interface energy is against the bulk semiconductor and the strained contact, whose strain energy is the learned potential's, at the chemical potentials given, which are in the middle of any range that is left free, and against the pure element for any added atoms. That with no reservoir has each cell at the potentials that favour it least, of those that the two crystals allow. A relaxation has settled once its forces are under 0.12 eV/Å and the next step promises under 0.03 eV, or once they are under 0.35 eV/Å and two steps have gained under 0.03 eV.", "check_against_measurements": {"summary": "This method failed its comparison with measurements on such contacts. Against 8 published barriers of cleanly laid or reacted contacts on bare 6H-SiC, it was 0.39 eV off (root mean square), and 0.18 eV too high on average. Seven more, on oxygen-covered 3C-SiC, were 0.71 eV too low. Over all 15, the difference between two contacts was 0.51 eV off, which is worse than the 0.41 eV of predicting none, and had the right sign in only 12 of 23 pairs that differ by 0.2 eV or more. Most compounds, and interface energies, are unchecked. The calculated gaps are 0.11 to 0.14 eV under the measured ones in Hara's thesis (Kyoto University). So these values are this method's, and aren't known to be a real contact's.", "properties": {}}, "notes": ["on this polar face the barrier is rough, as the potential's slope in the semiconductor's middle is followed in a straight line to the face", "every interface is clean and at 0 K; the search lets the outer 3 to 4 Å of each crystal mix, which for a reactive metal can take up most or all of the contact, as that may be only 11 Å thick", "the search is short and can miss the lowest arrangement, and the barriers have no image lowering or band bending", "the k-mesh is shifted to leave out the zone's centre, so states at a band's very edge aren't sampled; a negative barrier means that the Fermi level lies in the band, and its size is rough", "VASP supplied the band edges' small steps from the k-mesh to the true extrema, and the spin–orbit shift", "the search could add or remove outer atoms, so the element that meets the contact needn't be the one that usually ends this face"], "electron_barrier_eV": 1.07, "hole_barrier_eV": 1.84, "hse06_band_gap_eV": 2.91, "interface_energy_J_per_m2": 1.73, "interface_energy_with_no_reservoir_J_per_m2": 2.23, "values_are": "means over the cells", "cells_without_a_result": 0, "barrier_standard_error_eV": 0.14, "barrier_standard_error_is": "from the 0.27 eV by which such a contact's cells usually scatter", "chemical_potentials_against_the_elements_eV": {"Si": -0.36, "C": -0.36, "Sc": -0.91, "Ge": -0.91}, "cells": [{"contact_face": "(001)", "contact_strains_percent": [3.7, -2.3], "area_angstrom2": 41.0, "formula": "C45Ge15Sc17Si46", "electron_barrier_eV": 1.4, "hole_barrier_eV": 1.51, "interface_energy_J_per_m2": 1.72, "rough_electron_barrier_at_the_opposite_face_eV": 0.97, "k_mesh": [6, 4, 1], "largest_force_eV_per_angstrom": 0.088, "relaxation_settled": true, "thickest_mixed_layer_angstrom": 0.0, "contact_atoms": 32, "contact_atoms_over_3.6_angstrom_from_the_semiconductors": 23, "structure_from_the_learned_potential": {"lattice_angstrom": [[0.0, 5.329, 0.0], [-7.692, -2.664, 0.0], [-0.808, -1.502, 38.76]], "species": ["Sc", "Ge", "Sc", "Ge", "Ge", "Sc", "Sc", "Sc", "C", "C", "C", "C", "C", "Si", "Si", "Si", "Si", "Si", "C", "C", "C", "C", "C", "Si", "Si", "Si", "Si", "Si", "C", "C", "C", "C", "C", "Si", "Si", "Si", "Si", "Si", "C", "C", "C", "C", "C", "Si", "Si", "Si", "Si", "Si", "C", "C", "C", "C", "C", "Si", "Si", "Si", "Si", "Si", "C", "C", "C", "C", "C", "Si", "Si", "Si", "Si", "Si", "C", "C", "C", "C", "C", "Si", "Si", "Si", "Si", "Si", "C", "C", "C", "C", "C", "Si", "Si", "Si", "Si", "Si", "C", "C", "C", "C", "C", "Si", "Si", "Si", "Si", "Si", "Si", "Ge", "Ge", "Sc", "Sc", "Ge", "Sc", "Ge", "Sc", "Ge", "Ge", "Sc", "Sc", "Sc", "Sc", "Ge", "Ge", "Ge", "Ge", "Sc", "Sc", "Sc", "Sc", "Ge", "Ge"], "cartesian_positions_angstrom": [[-7.657, -1.191, -14.482], [-2.817, 2.995, -14.447], [-3.748, 0.198, -14.385], [-6.513, 1.555, -14.068], [-1.786, 1.253, -12.44], [-1.333, 3.976, -12.377], [-4.412, 2.624, -12.128], [-6.198, -0.021, -11.835], [-3.046, 3.53, -10.437], [-4.666, 0.944, -10.427], [-6.099, -1.74, -10.423], [-0.014, 3.538, -10.416], [-1.551, 0.822, -10.377], [-3.079, 1.753, -9.774], [-4.542, -0.853, -9.772], [-0.025, 1.741, -9.769], [-6.192, 1.842, -9.752], [-1.55, 4.394, -9.716], [-7.691, -0.898, -7.878], [-4.605, -0.878, -7.879], [-3.082, 1.772, -7.875], [-6.162, 1.785, -7.866], [-1.54, 4.433, -7.846], [-6.153, 0.002, -7.249], [-4.615, 2.669, -7.243], [-1.542, 2.652, -7.232], [-3.079, 0.004, -7.224], [-7.693, -2.666, -7.222], [-6.155, -0.001, -5.354], [-3.078, 0.0, -5.34], [-4.616, 2.666, -5.35], [-0.002, -0.0, -5.339], [-1.539, 2.662, -5.344], [0.001, 1.776, -4.717], [-4.617, -0.888, -4.719], [-6.152, 1.775, -4.72], [-1.54, 4.44, -4.716], [-3.078, 1.776, -4.717], [0.0, 1.776, -2.831], [-4.615, -0.888, -2.831], [-6.153, 1.776, -2.831], [-1.538, 4.441, -2.831], [-3.077, 1.776, -2.831], [-1.538, 0.888, -2.204], [-6.153, -1.776, -2.204], [0.0, 3.553, -2.204], [-3.077, 3.553, -2.204], [-4.615, 0.888, -2.204], [-1.538, 0.888, -0.317], [-6.153, -1.776, -0.317], [0.0, 3.553, -0.317], [-3.077, 3.553, -0.317], [-4.615, 0.888, -0.317], [-6.153, 0.0, 0.314], [-3.077, 0.0, 0.314], [-4.615, 2.664, 0.314], [0.0, 0.0, 0.314], [-1.538, 2.664, 0.314], [-6.153, 0.0, 2.206], [-3.077, 0.0, 2.206], [-4.615, 2.664, 2.206], [0.0, 0.0, 2.206], [-1.538, 2.664, 2.206], [-1.538, 0.888, 2.831], [-6.153, -1.776, 2.831], [0.0, 3.553, 2.831], [-3.077, 3.553, 2.831], [-4.615, 0.888, 2.831], [-1.538, 0.885, 4.721], [-6.155, -1.775, 4.721], [-0.001, 3.552, 4.723], [-3.073, 3.554, 4.722], [-4.615, 0.892, 4.721], [-0.004, 1.775, 5.347], [-4.613, -0.885, 5.339], [-6.157, 1.779, 5.347], [-1.537, 4.44, 5.353], [-3.073, 1.776, 5.345], [-4.61, -0.883, 7.222], [-3.068, 1.775, 7.236], [-6.159, 1.78, 7.24], [-0.009, 1.775, 7.244], [-1.537, 4.442, 7.255], [-4.607, 2.671, 7.84], [-6.152, -0.008, 7.845], [-3.079, -0.001, 7.878], [-1.542, 2.67, 7.882], [-0.006, 5.334, 7.881], [-4.597, 2.673, 9.712], [-6.147, -0.012, 9.725], [-3.079, -0.008, 9.775], [-1.547, 2.682, 9.81], [-7.693, -2.65, 9.821], [-6.113, 1.771, 10.308], [-3.096, 1.763, 10.38], [-7.678, -0.848, 10.386], [-4.617, -0.902, 10.451], [-1.556, 4.458, 10.505], [-5.768, 1.528, 12.57], [-0.038, 2.695, 12.881], [-3.254, 1.784, 12.882], [-0.714, 0.039, 13.118], [-4.73, -1.146, 13.278], [-2.887, -0.027, 14.98], [-1.852, 2.746, 15.054], [-6.815, -1.358, 15.083], [-5.691, 1.415, 15.187], [-3.563, 1.606, 16.92], [-7.471, 0.263, 16.945], [-4.647, -1.187, 16.9], [-0.834, 0.135, 16.916], [-1.829, 2.669, 18.826], [-5.657, 1.332, 18.8], [-2.889, -0.113, 18.801], [-6.736, -1.459, 18.792], [-3.584, 1.544, 20.676], [-7.422, 0.219, 20.664], [-4.659, -1.238, 20.649], [-0.783, 0.098, 20.672], [-1.77, 2.614, 22.56], [-5.711, 1.29, 22.569], [-2.869, -0.186, 22.508], [-6.709, -1.45, 22.59]]}, "structure_relaxed_in_r2scan": {"lattice_angstrom": [[0.0, 5.329, 0.0], [-7.692, -2.664, 0.0], [-0.793, -1.518, 38.757]], "species": ["Sc", "Ge", "Sc", "Ge", "Ge", "Sc", "Sc", "Sc", "C", "C", "C", "C", "C", "Si", "Si", "Si", "Si", "Si", "C", "C", "C", "C", "C", "Si", "Si", "Si", "Si", "Si", "C", "C", "C", "C", "C", "Si", "Si", "Si", "Si", "Si", "C", "C", "C", "C", "C", "Si", "Si", "Si", "Si", "Si", "C", "C", "C", "C", "C", "Si", "Si", "Si", "Si", "Si", "C", "C", "C", "C", "C", "Si", "Si", "Si", "Si", "Si", "C", "C", "C", "C", "C", "Si", "Si", "Si", "Si", "Si", "C", "C", "C", "C", "C", "Si", "Si", "Si", "Si", "Si", "C", "C", "C", "C", "C", "Si", "Si", "Si", "Si", "Si", "Si", "Ge", "Ge", "Sc", "Sc", "Ge", "Sc", "Ge", "Sc", "Ge", "Ge", "Sc", "Sc", "Sc", "Sc", "Ge", "Ge", "Ge", "Ge", "Sc", "Sc", "Sc", "Sc", "Ge", "Ge"], "cartesian_positions_angstrom": [[-7.684, -1.191, -14.49], [-2.864, 3.055, -14.435], [-3.761, 0.246, -14.381], [-6.52, 1.549, -14.1], [-1.751, 1.267, -12.431], [-1.344, 3.998, -12.374], [-4.398, 2.624, -12.132], [-6.219, -0.035, -11.829], [-3.048, 3.531, -10.437], [-4.658, 0.924, -10.441], [-6.096, -1.752, -10.427], [-0.005, 3.536, -10.409], [-1.545, 0.826, -10.373], [-3.071, 1.751, -9.781], [-4.548, -0.864, -9.77], [-0.021, 1.735, -9.767], [-6.178, 1.828, -9.757], [-1.546, 4.399, -9.718], [-7.689, -0.899, -7.873], [-4.604, -0.878, -7.875], [-3.082, 1.769, -7.877], [-6.158, 1.784, -7.868], [-1.538, 4.43, -7.846], [-6.151, 0.001, -7.25], [-4.613, 2.668, -7.246], [-1.541, 2.652, -7.237], [-3.076, 0.001, -7.229], [-7.69, -2.669, -7.227], [-6.153, -0.001, -5.351], [-3.076, -0.0, -5.339], [-4.614, 2.666, -5.35], [-0.0, -0.001, -5.339], [-1.538, 2.66, -5.344], [0.001, 1.775, -4.718], [-4.616, -0.889, -4.719], [-6.152, 1.775, -4.72], [-1.539, 4.438, -4.717], [-3.078, 1.776, -4.717], [0.0, 1.776, -2.831], [-4.615, -0.888, -2.831], [-6.153, 1.776, -2.831], [-1.538, 4.441, -2.831], [-3.077, 1.776, -2.831], [-1.538, 0.888, -2.204], [-6.153, -1.776, -2.204], [0.0, 3.553, -2.204], [-3.077, 3.553, -2.204], [-4.615, 0.888, -2.204], [-1.538, 0.888, -0.317], [-6.153, -1.776, -0.317], [0.0, 3.553, -0.317], [-3.077, 3.553, -0.317], [-4.615, 0.888, -0.317], [-6.153, 0.0, 0.314], [-3.077, 0.0, 0.314], [-4.615, 2.664, 0.314], [0.0, 0.0, 0.314], [-1.538, 2.664, 0.314], [-6.153, 0.0, 2.206], [-3.077, 0.0, 2.206], [-4.615, 2.664, 2.206], [0.0, 0.0, 2.206], [-1.538, 2.664, 2.206], [-1.538, 0.888, 2.831], [-6.153, -1.776, 2.831], [0.0, 3.553, 2.831], [-3.077, 3.553, 2.831], [-4.615, 0.888, 2.831], [-1.536, 0.884, 4.717], [-6.152, -1.774, 4.717], [-0.0, 3.553, 4.719], [-3.073, 3.553, 4.717], [-4.612, 0.892, 4.716], [-0.002, 1.776, 5.349], [-4.611, -0.884, 5.342], [-6.154, 1.779, 5.346], [-1.536, 4.439, 5.356], [-3.069, 1.776, 5.349], [-4.609, -0.883, 7.219], [-3.063, 1.777, 7.232], [-6.152, 1.779, 7.232], [-0.005, 1.778, 7.238], [-1.534, 4.441, 7.253], [-4.6, 2.671, 7.845], [-6.148, -0.008, 7.852], [-3.077, -0.0, 7.887], [-1.537, 2.67, 7.893], [0.001, 5.336, 7.879], [-4.586, 2.671, 9.713], [-6.146, -0.008, 9.731], [-3.077, -0.006, 9.771], [-1.538, 2.676, 9.824], [-7.673, -2.649, 9.805], [-6.104, 1.772, 10.291], [-3.088, 1.754, 10.368], [-7.668, -0.854, 10.372], [-4.612, -0.901, 10.492], [-1.55, 4.47, 10.529], [-5.744, 1.541, 12.561], [0.052, 2.66, 12.933], [-3.25, 1.766, 12.866], [-0.776, -0.01, 13.132], [-4.719, -1.175, 13.267], [-2.895, -0.077, 14.978], [-1.865, 2.724, 15.045], [-6.826, -1.4, 15.068], [-5.688, 1.387, 15.172], [-3.582, 1.632, 16.917], [-7.497, 0.272, 16.922], [-4.67, -1.174, 16.88], [-0.865, 0.15, 16.912], [-1.843, 2.675, 18.818], [-5.668, 1.34, 18.778], [-2.92, -0.098, 18.799], [-6.747, -1.448, 18.776], [-3.61, 1.567, 20.66], [-7.44, 0.244, 20.655], [-4.677, -1.22, 20.65], [-0.803, 0.121, 20.659], [-1.794, 2.626, 22.542], [-5.71, 1.291, 22.573], [-2.875, -0.181, 22.516], [-6.725, -1.45, 22.577]]}}, {"contact_face": "(111)", "contact_strains_percent": [2.0, -2.2], "area_angstrom2": 57.4, "formula": "C63Ge17Sc20Si65", "electron_barrier_eV": 0.89, "hole_barrier_eV": 2.02, "interface_energy_J_per_m2": 1.76, "rough_electron_barrier_at_the_opposite_face_eV": 1.73, "k_mesh": [6, 4, 1], "largest_force_eV_per_angstrom": 0.058, "relaxation_settled": true, "thickest_mixed_layer_angstrom": 0.1, "contact_atoms": 37, "contact_atoms_over_3.6_angstrom_from_the_semiconductors": 22, "structure_from_the_learned_potential": {"lattice_angstrom": [[0.0, 5.329, 0.0], [-10.768, -2.664, 0.0], [-1.772, -0.003, 35.99]], "species": ["Ge", "Sc", "Sc", "Ge", "Ge", "Ge", "Sc", "Sc", "Sc", "Si", "Sc", "C", "C", "C", "C", "C", "C", "C", "Si", "Si", "Si", "Si", "Si", "Si", "Si", "C", "C", "C", "C", "C", "C", "C", "Si", "Si", "Si", "Si", "Si", "Si", "Si", "C", "C", "C", "C", "C", "C", "C", "Si", "Si", "Si", "Si", "Si", "Si", "Si", "C", "C", "C", "C", "C", "C", "C", "Si", "Si", "Si", "Si", "Si", "Si", "Si", "C", "C", "C", "C", "C", "C", "C", "Si", "Si", "Si", "Si", "Si", "Si", "Si", "C", "C", "C", "C", "C", "C", "C", "Si", "Si", "Si", "Si", "Si", "Si", "Si", "C", "C", "C", "C", "C", "C", "C", "Si", "Si", "Si", "Si", "Si", "Si", "Si", "C", "C", "C", "C", "C", "C", "C", "Si", "Si", "Si", "Si", "Si", "Si", "Si", "C", "C", "C", "C", "C", "C", "C", "Si", "Si", "Si", "Si", "Si", "Si", "Si", "Ge", "Sc", "Sc", "Si", "Sc", "Ge", "Ge", "Sc", "Ge", "Ge", "Sc", "Sc", "Sc", "Sc", "Ge", "Ge", "Ge", "Ge", "Sc", "Sc", "Sc", "Sc", "Ge", "Ge", "Ge", "Ge", "Sc", "Sc"], "cartesian_positions_angstrom": [[-0.404, 2.524, -14.851], [-2.961, 3.664, -14.835], [-8.419, -0.324, -14.765], [-5.853, -1.398, -14.634], [-4.809, 2.35, -13.005], [-9.93, -1.519, -12.627], [-2.113, 1.064, -12.627], [-0.149, 3.767, -12.433], [-7.534, 2.585, -12.183], [-3.044, 3.739, -12.111], [-5.637, -0.128, -12.066], [-7.632, 0.95, -10.512], [-9.228, -1.791, -10.49], [-6.179, 3.606, -10.431], [-1.566, 0.853, -10.405], [-4.6, 0.845, -10.34], [-0.01, 3.542, -10.312], [-3.077, 3.523, -10.248], [-7.711, -0.818, -9.846], [-0.031, 1.754, -9.838], [-9.228, 1.763, -9.823], [-6.109, 1.816, -9.784], [-3.076, 1.709, -9.739], [-1.52, 4.449, -9.718], [-4.618, -0.909, -9.679], [-7.708, -0.868, -7.92], [-9.213, 1.786, -7.906], [-10.764, -0.906, -7.898], [-6.153, 1.79, -7.878], [-3.076, 1.762, -7.836], [-1.539, 4.436, -7.829], [-4.629, -0.899, -7.813], [-9.242, 0.005, -7.272], [-7.694, 2.682, -7.269], [-10.759, 2.664, -7.248], [-6.174, 0.01, -7.248], [-1.528, 2.649, -7.239], [-4.614, 2.65, -7.216], [-3.074, -0.007, -7.209], [-9.232, 0.004, -5.362], [-6.164, 0.004, -5.35], [-7.692, 2.671, -5.361], [-3.079, -0.004, -5.324], [-4.618, 2.66, -5.329], [0.005, -0.002, -5.346], [-1.536, 2.658, -5.339], [0.004, 1.775, -4.726], [-7.699, -0.886, -4.728], [-9.228, 1.778, -4.73], [-4.621, -0.888, -4.72], [-6.16, 1.778, -4.722], [-1.534, 4.437, -4.722], [-3.074, 1.774, -4.716], [0.0, 1.776, -2.831], [-7.692, -0.888, -2.831], [-9.23, 1.776, -2.831], [-4.615, -0.888, -2.831], [-6.153, 1.776, -2.831], [-1.538, 4.441, -2.831], [-3.077, 1.776, -2.831], [-1.538, 0.888, -2.204], [-9.23, -1.776, -2.204], [0.0, 3.553, -2.204], [-6.153, 3.553, -2.204], [-7.692, 0.888, -2.204], [-3.077, 3.553, -2.204], [-4.615, 0.888, -2.204], [-1.538, 0.888, -0.317], [-9.23, -1.776, -0.317], [0.0, 3.553, -0.317], [-6.153, 3.553, -0.317], [-7.692, 0.888, -0.317], [-3.077, 3.553, -0.317], [-4.615, 0.888, -0.317], [-9.23, 0.0, 0.314], [-6.153, 0.0, 0.314], [-7.692, 2.664, 0.314], [-3.077, 0.0, 0.314], [-4.615, 2.664, 0.314], [0.0, 0.0, 0.314], [-1.538, 2.664, 0.314], [-9.23, 0.0, 2.206], [-6.153, 0.0, 2.206], [-7.692, 2.664, 2.206], [-3.077, 0.0, 2.206], [-4.615, 2.664, 2.206], [0.0, 0.0, 2.206], [-1.538, 2.664, 2.206], [-1.538, 0.888, 2.831], [-9.23, -1.776, 2.831], [0.0, 3.553, 2.831], [-6.153, 3.553, 2.831], [-7.692, 0.888, 2.831], [-3.077, 3.553, 2.831], [-4.615, 0.888, 2.831], [-1.537, 0.894, 4.719], [-9.224, -1.783, 4.729], [0.006, 3.551, 4.724], [-6.157, 3.557, 4.727], [-7.689, 0.886, 4.731], [-3.078, 3.559, 4.716], [-4.621, 0.89, 4.719], [0.008, 1.773, 5.343], [-7.695, -0.889, 5.362], [-9.225, 1.767, 5.357], [-4.616, -0.886, 5.344], [-6.153, 1.784, 5.349], [-1.536, 4.446, 5.332], [-3.084, 1.781, 5.33], [-3.091, 1.786, 7.213], [-1.536, 4.446, 7.217], [-10.758, -0.899, 7.238], [-4.616, -0.88, 7.239], [-6.152, 1.794, 7.247], [-9.221, 1.759, 7.267], [-7.701, -0.888, 7.276], [-1.543, 2.657, 7.81], [-3.071, 0.017, 7.838], [-10.764, 2.65, 7.856], [-6.151, 0.021, 7.857], [-4.611, 2.677, 7.878], [-7.689, 2.658, 7.891], [-9.244, -0.012, 7.914], [-1.546, 2.631, 9.661], [-6.146, 0.053, 9.738], [-3.054, 0.029, 9.739], [0.005, 5.283, 9.76], [-4.601, 2.689, 9.821], [-7.687, 2.655, 9.82], [-9.254, -0.031, 9.894], [-1.546, 4.383, 10.312], [-4.608, -0.812, 10.329], [-0.106, 1.704, 10.41], [-7.635, -0.884, 10.404], [-3.028, 1.796, 10.432], [-9.236, 1.778, 10.466], [-6.132, 1.793, 10.483], [-1.459, 3.689, 12.59], [-4.391, 3.301, 12.663], [-9.618, -0.202, 12.666], [-6.976, -0.689, 12.664], [-2.099, 0.995, 13.114], [-4.986, 0.717, 13.108], [-10.27, 2.512, 13.265], [-7.492, 2.086, 13.162], [-4.124, -0.648, 15.168], [-9.489, 0.85, 15.202], [-1.516, 3.653, 15.304], [-6.909, -0.413, 15.308], [-4.797, 2.12, 15.8], [-10.168, -1.721, 15.917], [-2.213, 1.078, 15.912], [-7.604, 2.39, 15.99], [-1.351, 4.822, 17.827], [-6.749, 0.789, 17.815], [-9.546, 1.038, 17.983], [-4.164, -0.321, 17.912], [-2.106, 2.262, 18.444], [-7.496, 3.592, 18.538], [-10.277, -1.5, 18.684], [-4.921, 2.47, 18.612], [-9.406, 2.223, 20.568], [-4.014, 0.864, 20.454], [-6.838, 1.106, 20.562], [-1.439, 5.104, 20.606]]}, "structure_relaxed_in_r2scan": {"lattice_angstrom": [[0.0, 5.329, 0.0], [-10.768, -2.664, 0.0], [-1.748, -0.04, 35.999]], "species": ["Ge", "Sc", "Sc", "Ge", "Ge", "Ge", "Sc", "Sc", "Sc", "Si", "Sc", "C", "C", "C", "C", "C", "C", "C", "Si", "Si", "Si", "Si", "Si", "Si", "Si", "C", "C", "C", "C", "C", "C", "C", "Si", "Si", "Si", "Si", "Si", "Si", "Si", "C", "C", "C", "C", "C", "C", "C", "Si", "Si", "Si", "Si", "Si", "Si", "Si", "C", "C", "C", "C", "C", "C", "C", "Si", "Si", "Si", "Si", "Si", "Si", "Si", "C", "C", "C", "C", "C", "C", "C", "Si", "Si", "Si", "Si", "Si", "Si", "Si", "C", "C", "C", "C", "C", "C", "C", "Si", "Si", "Si", "Si", "Si", "Si", "Si", "C", "C", "C", "C", "C", "C", "C", "Si", "Si", "Si", "Si", "Si", "Si", "Si", "C", "C", "C", "C", "C", "C", "C", "Si", "Si", "Si", "Si", "Si", "Si", "Si", "C", "C", "C", "C", "C", "C", "C", "Si", "Si", "Si", "Si", "Si", "Si", "Si", "Ge", "Sc", "Sc", "Si", "Sc", "Ge", "Ge", "Sc", "Ge", "Ge", "Sc", "Sc", "Sc", "Sc", "Ge", "Ge", "Ge", "Ge", "Sc", "Sc", "Sc", "Sc", "Ge", "Ge", "Ge", "Ge", "Sc", "Sc"], "cartesian_positions_angstrom": [[-0.416, 2.619, -14.858], [-2.966, 3.704, -14.784], [-8.446, -0.304, -14.8], [-5.882, -1.36, -14.62], [-4.844, 2.386, -13.007], [-9.974, -1.396, -12.672], [-2.108, 1.161, -12.622], [-0.226, 3.865, -12.442], [-7.59, 2.636, -12.091], [-3.064, 3.812, -12.114], [-5.725, -0.077, -11.997], [-7.62, 0.93, -10.524], [-9.207, -1.798, -10.473], [-6.17, 3.599, -10.412], [-1.551, 0.835, -10.406], [-4.594, 0.844, -10.338], [-0.002, 3.533, -10.325], [-3.071, 3.518, -10.257], [-7.704, -0.831, -9.815], [-0.013, 1.748, -9.84], [-9.231, 1.753, -9.819], [-6.106, 1.806, -9.768], [-3.059, 1.708, -9.742], [-1.511, 4.435, -9.713], [-4.597, -0.913, -9.679], [-7.702, -0.872, -7.903], [-9.209, 1.774, -7.902], [-10.76, -0.912, -7.899], [-6.149, 1.784, -7.874], [-3.071, 1.758, -7.845], [-1.534, 4.428, -7.83], [-4.624, -0.902, -7.817], [-9.24, -0.002, -7.265], [-7.693, 2.674, -7.263], [-10.756, 2.659, -7.25], [-6.166, 0.003, -7.241], [-1.523, 2.644, -7.241], [-4.606, 2.648, -7.219], [-3.066, -0.01, -7.212], [-9.23, 0.001, -5.356], [-6.16, 0.002, -5.345], [-7.69, 2.67, -5.357], [-3.076, -0.008, -5.326], [-4.614, 2.656, -5.331], [0.009, -0.005, -5.347], [-1.532, 2.653, -5.341], [0.005, 1.771, -4.724], [-7.696, -0.887, -4.726], [-9.227, 1.775, -4.727], [-4.618, -0.891, -4.719], [-6.157, 1.777, -4.721], [-1.531, 4.432, -4.723], [-3.071, 1.77, -4.716], [0.0, 1.776, -2.831], [-7.692, -0.888, -2.831], [-9.23, 1.776, -2.831], [-4.615, -0.888, -2.831], [-6.153, 1.776, -2.831], [-1.538, 4.441, -2.831], [-3.077, 1.776, -2.831], [-1.538, 0.888, -2.204], [-9.23, -1.776, -2.204], [0.0, 3.553, -2.204], [-6.153, 3.553, -2.204], [-7.692, 0.888, -2.204], [-3.077, 3.553, -2.204], [-4.615, 0.888, -2.204], [-1.538, 0.888, -0.317], [-9.23, -1.776, -0.317], [0.0, 3.553, -0.317], [-6.153, 3.553, -0.317], [-7.692, 0.888, -0.317], [-3.077, 3.553, -0.317], [-4.615, 0.888, -0.317], [-9.23, 0.0, 0.314], [-6.153, 0.0, 0.314], [-7.692, 2.664, 0.314], [-3.077, 0.0, 0.314], [-4.615, 2.664, 0.314], [0.0, 0.0, 0.314], [-1.538, 2.664, 0.314], [-9.23, 0.0, 2.206], [-6.153, 0.0, 2.206], [-7.692, 2.664, 2.206], [-3.077, 0.0, 2.206], [-4.615, 2.664, 2.206], [0.0, 0.0, 2.206], [-1.538, 2.664, 2.206], [-1.538, 0.888, 2.831], [-9.23, -1.776, 2.831], [0.0, 3.553, 2.831], [-6.153, 3.553, 2.831], [-7.692, 0.888, 2.831], [-3.077, 3.553, 2.831], [-4.615, 0.888, 2.831], [-1.535, 0.889, 4.721], [-9.224, -1.786, 4.728], [0.006, 3.547, 4.724], [-6.154, 3.553, 4.726], [-7.688, 0.884, 4.728], [-3.075, 3.552, 4.717], [-4.618, 0.886, 4.718], [0.01, 1.769, 5.346], [-7.693, -0.891, 5.357], [-9.223, 1.764, 5.356], [-4.612, -0.891, 5.344], [-6.15, 1.779, 5.346], [-1.534, 4.441, 5.336], [-3.082, 1.775, 5.333], [-3.085, 1.773, 7.215], [-1.529, 4.436, 7.22], [-10.754, -0.907, 7.24], [-4.608, -0.89, 7.24], [-6.146, 1.785, 7.239], [-9.216, 1.753, 7.263], [-7.691, -0.892, 7.267], [-1.54, 2.646, 7.817], [-3.063, 0.005, 7.848], [-10.754, 2.641, 7.869], [-6.142, 0.014, 7.857], [-4.607, 2.663, 7.878], [-7.682, 2.655, 7.883], [-9.236, -0.02, 7.914], [-1.544, 2.627, 9.663], [-6.132, 0.033, 9.738], [-3.042, 0.005, 9.747], [0.023, 5.268, 9.767], [-4.599, 2.662, 9.815], [-7.674, 2.66, 9.794], [-9.241, -0.046, 9.887], [-1.523, 4.369, 10.32], [-4.593, -0.838, 10.348], [-0.104, 1.689, 10.412], [-7.627, -0.895, 10.398], [-3.026, 1.778, 10.446], [-9.197, 1.765, 10.474], [-6.138, 1.781, 10.465], [-1.443, 3.685, 12.605], [-4.373, 3.36, 12.718], [-9.592, -0.165, 12.61], [-6.94, -0.68, 12.674], [-2.17, 0.988, 13.148], [-5.037, 0.786, 13.216], [-10.326, 2.556, 13.324], [-7.54, 2.11, 13.164], [-4.15, -0.636, 15.197], [-9.522, 0.882, 15.182], [-1.552, 3.7, 15.287], [-6.944, -0.376, 15.303], [-4.855, 2.16, 15.833], [-10.223, -1.699, 15.922], [-2.278, 1.137, 15.932], [-7.662, 2.432, 16.002], [-1.366, 4.858, 17.812], [-6.781, 0.805, 17.814], [-9.572, 1.083, 17.999], [-4.193, -0.276, 17.931], [-2.131, 2.3, 18.458], [-7.534, 3.609, 18.54], [-10.303, -1.454, 18.661], [-4.959, 2.505, 18.646], [-9.413, 2.22, 20.62], [-4.023, 0.865, 20.481], [-6.841, 1.108, 20.558], [-1.44, 5.155, 20.588]]}}, {"contact_face": "(111)", "contact_strains_percent": [3.1, -3.3], "area_angstrom2": 57.4, "formula": "C63Ge17Sc20Si64", "electron_barrier_eV": 0.86, "hole_barrier_eV": 2.05, "interface_energy_J_per_m2": 1.71, "rough_electron_barrier_at_the_opposite_face_eV": 1.12, "k_mesh": [6, 4, 1], "largest_force_eV_per_angstrom": 0.061, "relaxation_settled": true, "thickest_mixed_layer_angstrom": 0.1, "contact_atoms": 37, "contact_atoms_over_3.6_angstrom_from_the_semiconductors": 22, "structure_from_the_learned_potential": {"lattice_angstrom": [[0.0, 5.329, 0.0], [-10.768, -2.664, 0.0], [5.28, 0.422, 35.6]], "species": ["Sc", "Sc", "Ge", "Ge", "Ge", "Ge", "Sc", "Sc", "Sc", "Sc", "C", "C", "C", "C", "C", "C", "C", "Si", "Si", "Si", "Si", "Si", "Si", "Si", "C", "C", "C", "C", "C", "C", "C", "Si", "Si", "Si", "Si", "Si", "Si", "Si", "C", "C", "C", "C", "C", "C", "C", "Si", "Si", "Si", "Si", "Si", "Si", "Si", "C", "C", "C", "C", "C", "C", "C", "Si", "Si", "Si", "Si", "Si", "Si", "Si", "C", "C", "C", "C", "C", "C", "C", "Si", "Si", "Si", "Si", "Si", "Si", "Si", "C", "C", "C", "C", "C", "C", "C", "Si", "Si", "Si", "Si", "Si", "Si", "Si", "C", "C", "C", "C", "C", "C", "C", "Si", "Si", "Si", "Si", "Si", "Si", "Si", "C", "C", "C", "C", "C", "C", "C", "Si", "Si", "Si", "Si", "Si", "Si", "Si", "C", "C", "C", "C", "C", "C", "C", "Si", "Si", "Si", "Si", "Si", "Si", "Si", "Ge", "Sc", "Si", "Sc", "Ge", "Ge", "Sc", "Sc", "Ge", "Ge", "Sc", "Sc", "Sc", "Sc", "Ge", "Ge", "Ge", "Ge", "Sc", "Sc", "Sc", "Sc", "Ge", "Ge", "Ge", "Ge", "Sc", "Sc"], "cartesian_positions_angstrom": [[-2.094, 4.51, -14.536], [-7.492, 3.076, -14.573], [-7.908, 0.421, -14.45], [-2.591, 1.853, -14.329], [-3.902, 0.398, -12.532], [-9.177, -1.202, -12.447], [-9.531, 1.511, -12.333], [-4.521, 3.025, -12.275], [-6.582, 0.037, -12.048], [-1.405, 2.37, -11.905], [-6.127, 3.62, -10.478], [-3.065, 3.498, -10.442], [-4.626, 0.908, -10.438], [-0.014, 3.533, -10.419], [-7.75, 0.91, -10.411], [-9.251, -1.825, -10.369], [-1.534, 0.914, -10.326], [-6.207, 1.852, -9.838], [-1.548, 4.468, -9.818], [-4.578, -0.884, -9.781], [-7.716, -0.908, -9.767], [-3.084, 1.766, -9.724], [-10.751, -0.909, -9.702], [-9.256, 1.743, -9.697], [-6.151, 1.785, -7.921], [-1.545, 4.432, -7.888], [-4.606, -0.884, -7.89], [-7.687, -0.891, -7.878], [-3.088, 1.772, -7.846], [-9.24, 1.773, -7.834], [-10.761, -0.89, -7.829], [-6.147, 0.007, -7.266], [-4.621, 2.668, -7.247], [-7.687, 2.664, -7.241], [-1.543, 2.669, -7.232], [-3.072, -0.006, -7.234], [-0.019, -0.008, -7.22], [-9.224, -0.009, -7.214], [-9.226, -0.003, -5.333], [-6.152, 0.005, -5.364], [-7.69, 2.664, -5.35], [-3.078, -0.003, -5.343], [-4.622, 2.668, -5.352], [-0.005, -0.004, -5.335], [-1.541, 2.665, -5.341], [-0.003, 1.774, -4.716], [-7.686, -0.888, -4.72], [-9.23, 1.776, -4.716], [-4.618, -0.886, -4.723], [-6.153, 1.777, -4.721], [-1.542, 4.438, -4.713], [-3.08, 1.776, -4.722], [0.0, 1.776, -2.831], [-7.692, -0.888, -2.831], [-9.23, 1.776, -2.831], [-4.615, -0.888, -2.831], [-6.153, 1.776, -2.831], [-1.538, 4.441, -2.831], [-3.077, 1.776, -2.831], [-1.538, 0.888, -2.204], [-9.23, -1.776, -2.204], [0.0, 3.553, -2.204], [-6.153, 3.553, -2.204], [-7.692, 0.888, -2.204], [-3.077, 3.553, -2.204], [-4.615, 0.888, -2.204], [-1.538, 0.888, -0.317], [-9.23, -1.776, -0.317], [0.0, 3.553, -0.317], [-6.153, 3.553, -0.317], [-7.692, 0.888, -0.317], [-3.077, 3.553, -0.317], [-4.615, 0.888, -0.317], [-9.23, 0.0, 0.314], [-6.153, 0.0, 0.314], [-7.692, 2.664, 0.314], [-3.077, 0.0, 0.314], [-4.615, 2.664, 0.314], [0.0, 0.0, 0.314], [-1.538, 2.664, 0.314], [-9.23, 0.0, 2.206], [-6.153, 0.0, 2.206], [-7.692, 2.664, 2.206], [-3.077, 0.0, 2.206], [-4.615, 2.664, 2.206], [0.0, 0.0, 2.206], [-1.538, 2.664, 2.206], [-1.538, 0.888, 2.831], [-9.23, -1.776, 2.831], [0.0, 3.553, 2.831], [-6.153, 3.553, 2.831], [-7.692, 0.888, 2.831], [-3.077, 3.553, 2.831], [-4.615, 0.888, 2.831], [-1.534, 0.889, 4.724], [-9.234, -1.779, 4.734], [0.004, 3.555, 4.729], [-6.16, 3.553, 4.72], [-7.694, 0.88, 4.729], [-3.072, 3.557, 4.713], [-4.615, 0.895, 4.719], [-0.002, 1.783, 5.356], [-7.698, -0.898, 5.36], [-9.224, 1.773, 5.361], [-4.616, -0.886, 5.322], [-6.161, 1.777, 5.342], [-1.535, 4.44, 5.346], [-3.07, 1.784, 5.335], [-4.614, -0.887, 7.194], [-3.066, 1.79, 7.223], [-6.159, 1.772, 7.236], [-1.534, 4.444, 7.246], [-0.007, 1.792, 7.263], [-9.218, 1.773, 7.271], [-7.701, -0.908, 7.272], [-3.091, 0.012, 7.819], [-4.613, 2.67, 7.82], [-6.145, -0.012, 7.833], [-10.758, -2.652, 7.857], [-1.548, 2.676, 7.895], [-9.233, -0.003, 7.902], [-7.68, 2.646, 7.921], [-4.613, 2.662, 9.69], [-3.111, 0.028, 9.696], [-6.128, -0.03, 9.704], [-10.754, -2.623, 9.742], [-9.242, -0.004, 9.83], [-1.566, 2.707, 9.873], [-7.668, 2.631, 9.909], [-1.56, 4.559, 10.297], [-4.608, -0.917, 10.365], [-6.051, 1.704, 10.398], [-7.654, -0.866, 10.411], [-3.153, 1.764, 10.42], [-9.277, 1.777, 10.462], [-0.03, 1.777, 10.482], [-1.501, 0.354, 12.532], [-1.855, 3.006, 12.584], [-7.099, -0.386, 12.672], [-7.41, 2.278, 12.683], [-4.855, 3.676, 12.796], [-10.03, 1.799, 12.941], [-4.473, 0.972, 13.069], [-9.754, -0.824, 13.272], [-0.957, 3.276, 15.166], [-6.323, 1.988, 15.203], [-1.495, 0.612, 15.282], [-6.827, -0.695, 15.312], [-3.73, 3.328, 15.694], [-9.083, 1.942, 15.778], [-9.602, -0.728, 15.997], [-4.226, 0.66, 15.909], [-0.233, 0.715, 17.784], [-5.613, -0.62, 17.836], [-6.106, 2.037, 17.935], [-0.726, 3.379, 17.899], [-2.984, 0.748, 18.444], [-8.356, -0.577, 18.5], [-8.853, 2.086, 18.598], [-3.488, 3.408, 18.545], [-10.254, 0.882, 20.438], [-4.88, 2.129, 20.464], [-5.318, -0.529, 20.659], [-10.731, -1.786, 20.548]]}, "structure_relaxed_in_r2scan": {"lattice_angstrom": [[0.0, 5.329, 0.0], [-10.768, -2.664, 0.0], [5.36, 0.363, 35.581]], "species": ["Sc", "Sc", "Ge", "Ge", "Ge", "Ge", "Sc", "Sc", "Sc", "Sc", "C", "C", "C", "C", "C", "C", "C", "Si", "Si", "Si", "Si", "Si", "Si", "Si", "C", "C", "C", "C", "C", "C", "C", "Si", "Si", "Si", "Si", "Si", "Si", "Si", "C", "C", "C", "C", "C", "C", "C", "Si", "Si", "Si", "Si", "Si", "Si", "Si", "C", "C", "C", "C", "C", "C", "C", "Si", "Si", "Si", "Si", "Si", "Si", "Si", "C", "C", "C", "C", "C", "C", "C", "Si", "Si", "Si", "Si", "Si", "Si", "Si", "C", "C", "C", "C", "C", "C", "C", "Si", "Si", "Si", "Si", "Si", "Si", "Si", "C", "C", "C", "C", "C", "C", "C", "Si", "Si", "Si", "Si", "Si", "Si", "Si", "C", "C", "C", "C", "C", "C", "C", "Si", "Si", "Si", "Si", "Si", "Si", "Si", "C", "C", "C", "C", "C", "C", "C", "Si", "Si", "Si", "Si", "Si", "Si", "Si", "Ge", "Sc", "Si", "Sc", "Ge", "Ge", "Sc", "Sc", "Ge", "Ge", "Sc", "Sc", "Sc", "Sc", "Ge", "Ge", "Ge", "Ge", "Sc", "Sc", "Sc", "Sc", "Ge", "Ge", "Ge", "Ge", "Sc", "Sc"], "cartesian_positions_angstrom": [[-2.174, 4.491, -14.537], [-7.567, 3.105, -14.615], [-7.95, 0.444, -14.461], [-2.603, 1.838, -14.288], [-3.957, 0.398, -12.554], [-9.177, -1.154, -12.477], [-9.464, 1.564, -12.29], [-4.523, 3.026, -12.248], [-6.62, 0.008, -12.053], [-1.384, 2.418, -11.879], [-6.127, 3.608, -10.49], [-3.057, 3.497, -10.442], [-4.615, 0.901, -10.45], [-0.001, 3.534, -10.408], [-7.748, 0.911, -10.4], [-9.248, -1.822, -10.365], [-1.526, 0.913, -10.329], [-6.2, 1.842, -9.835], [-1.536, 4.469, -9.815], [-4.581, -0.884, -9.791], [-7.719, -0.914, -9.77], [-3.076, 1.763, -9.735], [-10.742, -0.92, -9.702], [-9.253, 1.753, -9.685], [-6.146, 1.785, -7.916], [-1.541, 4.433, -7.887], [-4.602, -0.885, -7.894], [-7.685, -0.892, -7.878], [-3.085, 1.769, -7.851], [-9.234, 1.771, -7.827], [-10.758, -0.889, -7.827], [-6.144, 0.006, -7.269], [-4.615, 2.667, -7.251], [-7.682, 2.663, -7.241], [-1.541, 2.668, -7.237], [-3.067, -0.007, -7.241], [-0.014, -0.008, -7.223], [-9.223, -0.008, -7.216], [-9.223, -0.005, -5.332], [-6.149, 0.004, -5.363], [-7.686, 2.664, -5.347], [-3.076, -0.003, -5.345], [-4.618, 2.668, -5.352], [-0.003, -0.006, -5.334], [-1.539, 2.663, -5.342], [-0.001, 1.773, -4.716], [-7.684, -0.888, -4.72], [-9.228, 1.775, -4.717], [-4.614, -0.887, -4.724], [-6.15, 1.777, -4.722], [-1.541, 4.437, -4.715], [-3.078, 1.776, -4.723], [0.0, 1.776, -2.831], [-7.692, -0.888, -2.831], [-9.23, 1.776, -2.831], [-4.615, -0.888, -2.831], [-6.153, 1.776, -2.831], [-1.538, 4.441, -2.831], [-3.077, 1.776, -2.831], [-1.538, 0.888, -2.204], [-9.23, -1.776, -2.204], [0.0, 3.553, -2.204], [-6.153, 3.553, -2.204], [-7.692, 0.888, -2.204], [-3.077, 3.553, -2.204], [-4.615, 0.888, -2.204], [-1.538, 0.888, -0.317], [-9.23, -1.776, -0.317], [0.0, 3.553, -0.317], [-6.153, 3.553, -0.317], [-7.692, 0.888, -0.317], [-3.077, 3.553, -0.317], [-4.615, 0.888, -0.317], [-9.23, 0.0, 0.314], [-6.153, 0.0, 0.314], [-7.692, 2.664, 0.314], [-3.077, 0.0, 0.314], [-4.615, 2.664, 0.314], [0.0, 0.0, 0.314], [-1.538, 2.664, 0.314], [-9.23, 0.0, 2.206], [-6.153, 0.0, 2.206], [-7.692, 2.664, 2.206], [-3.077, 0.0, 2.206], [-4.615, 2.664, 2.206], [0.0, 0.0, 2.206], [-1.538, 2.664, 2.206], [-1.538, 0.888, 2.831], [-9.23, -1.776, 2.831], [0.0, 3.553, 2.831], [-6.153, 3.553, 2.831], [-7.692, 0.888, 2.831], [-3.077, 3.553, 2.831], [-4.615, 0.888, 2.831], [-1.536, 0.89, 4.724], [-9.237, -1.776, 4.73], [0.004, 3.556, 4.726], [-6.16, 3.556, 4.716], [-7.695, 0.885, 4.726], [-3.073, 3.558, 4.711], [-4.615, 0.899, 4.717], [-0.005, 1.786, 5.359], [-7.7, -0.894, 5.357], [-9.226, 1.778, 5.361], [-4.616, -0.883, 5.321], [-6.161, 1.782, 5.342], [-1.535, 4.441, 5.348], [-3.07, 1.787, 5.338], [-4.616, -0.882, 7.187], [-3.07, 1.795, 7.226], [-6.162, 1.781, 7.23], [-1.536, 4.448, 7.244], [-0.011, 1.796, 7.264], [-9.223, 1.78, 7.265], [-7.703, -0.899, 7.261], [-3.093, 0.015, 7.822], [-4.618, 2.678, 7.827], [-6.147, -0.004, 7.831], [-10.763, -2.646, 7.868], [-1.551, 2.683, 7.908], [-9.236, 0.004, 7.902], [-7.683, 2.653, 7.917], [-4.619, 2.687, 9.687], [-3.113, 0.027, 9.69], [-6.133, -0.017, 9.691], [-10.763, -2.619, 9.75], [-9.232, 0.014, 9.815], [-1.565, 2.714, 9.887], [-7.672, 2.645, 9.896], [-1.567, 4.573, 10.311], [-4.619, -0.895, 10.365], [-6.04, 1.711, 10.424], [-7.654, -0.851, 10.403], [-3.17, 1.762, 10.429], [-9.28, 1.789, 10.446], [-0.004, 1.796, 10.516], [-1.563, 0.257, 12.601], [-1.876, 2.913, 12.577], [-7.129, -0.428, 12.673], [-7.441, 2.225, 12.668], [-4.923, 3.637, 12.836], [-10.083, 1.776, 12.999], [-4.494, 0.943, 13.012], [-9.768, -0.854, 13.299], [-0.904, 3.25, 15.132], [-6.319, 2.006, 15.172], [-1.468, 0.598, 15.26], [-6.825, -0.679, 15.302], [-3.727, 3.322, 15.675], [-9.089, 1.909, 15.783], [-9.579, -0.77, 16.01], [-4.229, 0.666, 15.86], [-0.224, 0.691, 17.781], [-5.604, -0.644, 17.815], [-6.074, 2.009, 17.946], [-0.704, 3.36, 17.892], [-2.975, 0.729, 18.414], [-8.326, -0.621, 18.505], [-8.841, 2.041, 18.584], [-3.468, 3.396, 18.488], [-10.238, 0.845, 20.431], [-4.849, 2.09, 20.5], [-5.282, -0.565, 20.616], [-10.703, -1.83, 20.527]]}}, {"contact_face": "(001)", "contact_strains_percent": [5.7, 2.2], "area_angstrom2": 65.6, "formula": "C72Ge20Sc25Si75", "electron_barrier_eV": 1.14, "hole_barrier_eV": 1.77, "interface_energy_J_per_m2": 1.71, "rough_electron_barrier_at_the_opposite_face_eV": 1.26, "k_mesh": [4, 4, 1], "largest_force_eV_per_angstrom": 0.098, "relaxation_settled": true, "thickest_mixed_layer_angstrom": 0.5, "contact_atoms": 45, "contact_atoms_over_3.6_angstrom_from_the_semiconductors": 29, "structure_from_the_learned_potential": {"lattice_angstrom": [[-1.538, 7.993, 0.0], [-7.692, -2.664, 0.0], [2.637, 4.946, 38.092]], "species": ["Sc", "Sc", "Sc", "Ge", "Ge", "Ge", "Si", "Sc", "Sc", "Sc", "Sc", "C", "C", "C", "C", "C", "C", "C", "C", "Si", "Si", "Si", "Si", "Si", "Si", "Si", "Si", "C", "C", "C", "C", "C", "C", "C", "C", "Si", "Si", "Si", "Si", "Si", "Si", "Si", "Si", "C", "C", "C", "C", "C", "C", "C", "C", "Si", "Si", "Si", "Si", "Si", "Si", "Si", "Si", "C", "C", "C", "C", "C", "C", "C", "C", "Si", "Si", "Si", "Si", "Si", "Si", "Si", "Si", "C", "C", "C", "C", "C", "C", "C", "C", "Si", "Si", "Si", "Si", "Si", "Si", "Si", "Si", "C", "C", "C", "C", "C", "C", "C", "C", "Si", "Si", "Si", "Si", "Si", "Si", "Si", "Si", "C", "C", "C", "C", "C", "C", "C", "C", "Si", "Si", "Si", "Si", "Si", "Si", "Si", "Si", "C", "C", "C", "C", "C", "C", "C", "C", "Si", "Si", "Si", "Si", "Si", "Si", "Si", "Si", "C", "C", "C", "C", "C", "C", "C", "C", "Si", "Si", "Si", "Si", "Si", "Si", "Si", "Si", "Si", "Sc", "Ge", "Si", "Ge", "Sc", "Sc", "Ge", "Ge", "Ge", "Sc", "Sc", "Sc", "Sc", "Sc", "Sc", "Ge", "Ge", "Ge", "Ge", "Ge", "Ge", "Sc", "Sc", "Sc", "Sc", "Sc", "Sc", "Ge", "Ge", "Ge", "Ge", "Ge", "Ge", "Sc", "Sc", "Sc"], "cartesian_positions_angstrom": [[-2.321, 6.852, -14.342], [-4.566, 3.156, -14.199], [-6.494, -0.319, -14.172], [-7.15, 4.565, -14.15], [-1.562, 3.997, -13.973], [-3.261, -0.062, -13.796], [-4.841, 1.055, -12.303], [-2.031, 2.032, -12.186], [-7.506, 2.556, -12.078], [-6.218, 5.776, -12.016], [-3.074, 5.217, -11.798], [-1.553, 6.17, -10.463], [-6.217, 3.568, -10.445], [-7.689, 0.911, -10.438], [-4.616, 6.172, -10.42], [-6.107, -1.766, -10.389], [-4.596, 0.899, -10.379], [-1.541, 0.926, -10.367], [-3.056, 3.525, -10.386], [-7.651, -0.87, -9.852], [-3.085, 7.16, -9.818], [-7.743, 4.46, -9.794], [-6.157, 1.777, -9.772], [-4.67, 4.366, -9.757], [-1.504, 4.396, -9.715], [-4.599, -0.871, -9.714], [-3.073, 1.776, -9.693], [-7.684, -0.879, -7.9], [-3.076, 7.098, -7.9], [-7.706, 4.437, -7.884], [-4.624, 4.428, -7.87], [-6.155, 1.783, -7.874], [-1.539, 4.439, -7.842], [-4.604, -0.884, -7.846], [-3.082, 1.775, -7.826], [-0.006, 0.01, -7.258], [-3.083, 5.33, -7.247], [-6.166, 5.321, -7.244], [-6.162, 0.001, -7.241], [-7.693, 2.671, -7.236], [-1.523, 2.657, -7.231], [-3.064, -0.008, -7.222], [-4.622, 2.661, -7.218], [-6.155, 0.002, -5.346], [-7.692, 2.666, -5.345], [-3.073, -0.003, -5.337], [-4.619, 2.664, -5.334], [-6.158, 5.327, -5.351], [-0.003, 0.001, -5.356], [-1.536, 2.663, -5.341], [-3.082, 5.329, -5.351], [-7.691, -0.89, -4.721], [-1.54, 4.441, -4.723], [-4.616, -0.889, -4.722], [-6.157, 1.776, -4.717], [-7.696, 4.442, -4.723], [-3.074, 7.104, -4.72], [-3.075, 1.775, -4.718], [-4.618, 4.443, -4.72], [-7.692, -0.888, -2.831], [-1.538, 4.441, -2.831], [-4.615, -0.888, -2.831], [-6.153, 1.776, -2.831], [-7.692, 4.441, -2.831], [-3.077, 7.105, -2.831], [-3.077, 1.776, -2.831], [-4.615, 4.441, -2.831], [-1.538, 0.888, -2.204], [-3.077, 3.553, -2.204], [-6.153, -1.776, -2.204], [-7.692, 0.888, -2.204], [-1.538, 6.217, -2.204], [-4.615, 6.217, -2.204], [-4.615, 0.888, -2.204], [-6.153, 3.553, -2.204], [-1.538, 0.888, -0.317], [-3.077, 3.553, -0.317], [-6.153, -1.776, -0.317], [-7.692, 0.888, -0.317], [-1.538, 6.217, -0.317], [-4.615, 6.217, -0.317], [-4.615, 0.888, -0.317], [-6.153, 3.553, -0.317], [-6.153, 0.0, 0.314], [-7.692, 2.664, 0.314], [-3.077, 0.0, 0.314], [-4.615, 2.664, 0.314], [-6.153, 5.329, 0.314], [0.0, 0.0, 0.314], [-1.538, 2.664, 0.314], [-3.077, 5.329, 0.314], [-6.153, 0.0, 2.206], [-7.692, 2.664, 2.206], [-3.077, 0.0, 2.206], [-4.615, 2.664, 2.206], [-6.153, 5.329, 2.206], [0.0, 0.0, 2.206], [-1.538, 2.664, 2.206], [-3.077, 5.329, 2.206], [-1.538, 0.888, 2.831], [-3.077, 3.553, 2.831], [-6.153, -1.776, 2.831], [-7.692, 0.888, 2.831], [-1.538, 6.217, 2.831], [-4.615, 6.217, 2.831], [-4.615, 0.888, 2.831], [-6.153, 3.553, 2.831], [-1.532, 0.886, 4.732], [-3.078, 3.545, 4.717], [-6.154, -1.768, 4.724], [-7.694, 0.885, 4.726], [-1.545, 6.216, 4.724], [-4.613, 6.223, 4.726], [-4.609, 0.894, 4.716], [-6.157, 3.556, 4.721], [-7.69, -0.888, 5.366], [-1.548, 4.434, 5.341], [-4.613, -0.875, 5.343], [-6.151, 1.773, 5.333], [-7.702, 4.448, 5.335], [-3.076, 7.106, 5.366], [-3.069, 1.772, 5.354], [-4.61, 4.442, 5.332], [-4.607, 4.443, 7.216], [-6.149, 1.769, 7.217], [-7.707, 4.451, 7.222], [-1.558, 4.428, 7.231], [-4.613, -0.864, 7.233], [-3.063, 1.768, 7.256], [-7.689, -0.889, 7.282], [-3.075, 7.107, 7.281], [-7.701, 2.655, 7.791], [-6.15, 5.344, 7.794], [-4.609, 2.663, 7.834], [-3.081, 5.326, 7.885], [-6.149, 0.007, 7.891], [-1.536, 2.665, 7.903], [-3.077, -0.002, 7.908], [-1.541, 7.997, 7.915], [-7.703, 2.645, 9.64], [-6.143, 5.352, 9.644], [-4.609, 2.664, 9.712], [-1.531, 2.668, 9.832], [-3.079, -0.012, 9.838], [-3.083, 5.325, 9.823], [-6.149, 0.006, 9.83], [-9.216, 5.322, 9.879], [-7.615, 4.396, 10.254], [-6.164, 1.847, 10.344], [-4.682, 4.419, 10.344], [-1.506, 4.474, 10.389], [-4.627, -0.937, 10.422], [-3.102, 1.79, 10.436], [-3.098, 7.082, 10.533], [-7.681, -0.857, 10.533], [-6.511, 3.783, 12.241], [-9.2, 5.303, 12.678], [-8.546, 2.145, 12.809], [-6.19, 6.284, 12.812], [-2.838, 1.626, 12.845], [-5.909, 0.926, 12.921], [-3.791, 4.669, 12.946], [-6.34, -1.132, 14.659], [-4.355, 2.506, 14.717], [-2.225, 6.071, 14.688], [-3.215, -0.436, 14.742], [-1.238, 2.967, 14.766], [-6.844, 3.938, 14.847], [-0.144, 0.076, 16.576], [-5.816, 0.957, 16.573], [-3.75, 4.544, 16.573], [-2.678, 1.53, 16.596], [-8.332, 2.388, 16.58], [-6.25, 5.997, 16.576], [-4.371, 2.523, 18.422], [-2.307, 6.065, 18.424], [-6.432, -1.044, 18.425], [-6.904, 3.956, 18.438], [-3.314, -0.472, 18.437], [-1.251, 3.081, 18.45], [-0.19, 0.067, 20.273], [-5.837, 0.996, 20.254], [-3.766, 4.574, 20.258], [-2.696, 1.546, 20.259], [-8.337, 2.431, 20.329], [-6.315, 5.965, 20.271], [-4.412, 2.616, 22.065], [-2.378, 6.078, 22.159], [-6.509, -0.993, 22.124], [-6.96, 4.028, 22.232], [-3.38, -0.483, 22.089], [-1.327, 3.087, 22.19]]}, "structure_relaxed_in_r2scan": {"lattice_angstrom": [[-1.538, 7.993, 0.0], [-7.692, -2.664, 0.0], [2.634, 4.96, 38.102]], "species": ["Sc", "Sc", "Sc", "Ge", "Ge", "Ge", "Si", "Sc", "Sc", "Sc", "Sc", "C", "C", "C", "C", "C", "C", "C", "C", "Si", "Si", "Si", "Si", "Si", "Si", "Si", "Si", "C", "C", "C", "C", "C", "C", "C", "C", "Si", "Si", "Si", "Si", "Si", "Si", "Si", "Si", "C", "C", "C", "C", "C", "C", "C", "C", "Si", "Si", "Si", "Si", "Si", "Si", "Si", "Si", "C", "C", "C", "C", "C", "C", "C", "C", "Si", "Si", "Si", "Si", "Si", "Si", "Si", "Si", "C", "C", "C", "C", "C", "C", "C", "C", "Si", "Si", "Si", "Si", "Si", "Si", "Si", "Si", "C", "C", "C", "C", "C", "C", "C", "C", "Si", "Si", "Si", "Si", "Si", "Si", "Si", "Si", "C", "C", "C", "C", "C", "C", "C", "C", "Si", "Si", "Si", "Si", "Si", "Si", "Si", "Si", "C", "C", "C", "C", "C", "C", "C", "C", "Si", "Si", "Si", "Si", "Si", "Si", "Si", "Si", "C", "C", "C", "C", "C", "C", "C", "C", "Si", "Si", "Si", "Si", "Si", "Si", "Si", "Si", "Si", "Sc", "Ge", "Si", "Ge", "Sc", "Sc", "Ge", "Ge", "Ge", "Sc", "Sc", "Sc", "Sc", "Sc", "Sc", "Ge", "Ge", "Ge", "Ge", "Ge", "Ge", "Sc", "Sc", "Sc", "Sc", "Sc", "Sc", "Ge", "Ge", "Ge", "Ge", "Ge", "Ge", "Sc", "Sc", "Sc"], "cartesian_positions_angstrom": [[-2.319, 6.849, -14.345], [-4.55, 3.13, -14.214], [-6.495, -0.334, -14.142], [-7.154, 4.586, -14.13], [-1.563, 3.972, -13.98], [-3.257, -0.069, -13.777], [-4.84, 1.08, -12.287], [-2.072, 2.014, -12.188], [-7.485, 2.563, -12.088], [-6.214, 5.775, -11.998], [-3.084, 5.235, -11.778], [-1.548, 6.169, -10.473], [-6.206, 3.572, -10.447], [-7.692, 0.917, -10.432], [-4.614, 6.173, -10.413], [-6.115, -1.762, -10.394], [-4.596, 0.904, -10.363], [-1.538, 0.923, -10.364], [-3.059, 3.528, -10.399], [-7.659, -0.868, -9.848], [-3.077, 7.161, -9.819], [-7.734, 4.463, -9.796], [-6.159, 1.779, -9.769], [-4.666, 4.374, -9.753], [-1.503, 4.4, -9.723], [-4.61, -0.862, -9.714], [-3.071, 1.775, -9.691], [-7.682, -0.878, -7.898], [-3.074, 7.099, -7.902], [-7.706, 4.437, -7.884], [-4.623, 4.426, -7.868], [-6.155, 1.784, -7.87], [-1.541, 4.44, -7.847], [-4.603, -0.884, -7.846], [-3.079, 1.778, -7.827], [-0.004, 0.011, -7.262], [-3.082, 5.332, -7.25], [-6.164, 5.322, -7.246], [-6.162, 0.0, -7.243], [-7.695, 2.67, -7.238], [-1.521, 2.659, -7.234], [-3.062, -0.006, -7.23], [-4.62, 2.661, -7.22], [-6.152, 0.002, -5.345], [-7.691, 2.666, -5.343], [-3.071, -0.003, -5.339], [-4.617, 2.664, -5.333], [-6.157, 5.327, -5.349], [-0.002, 0.001, -5.355], [-1.534, 2.664, -5.34], [-3.081, 5.329, -5.35], [-7.69, -0.889, -4.721], [-1.54, 4.441, -4.723], [-4.615, -0.889, -4.722], [-6.155, 1.776, -4.717], [-7.695, 4.442, -4.723], [-3.073, 7.104, -4.721], [-3.074, 1.776, -4.719], [-4.617, 4.442, -4.72], [-7.692, -0.888, -2.831], [-1.538, 4.441, -2.831], [-4.615, -0.888, -2.831], [-6.153, 1.776, -2.831], [-7.692, 4.441, -2.831], [-3.077, 7.105, -2.831], [-3.077, 1.776, -2.831], [-4.615, 4.441, -2.831], [-1.538, 0.888, -2.204], [-3.077, 3.553, -2.204], [-6.153, -1.776, -2.204], [-7.692, 0.888, -2.204], [-1.538, 6.217, -2.204], [-4.615, 6.217, -2.204], [-4.615, 0.888, -2.204], [-6.153, 3.553, -2.204], [-1.538, 0.888, -0.317], [-3.077, 3.553, -0.317], [-6.153, -1.776, -0.317], [-7.692, 0.888, -0.317], [-1.538, 6.217, -0.317], [-4.615, 6.217, -0.317], [-4.615, 0.888, -0.317], [-6.153, 3.553, -0.317], [-6.153, 0.0, 0.314], [-7.692, 2.664, 0.314], [-3.077, 0.0, 0.314], [-4.615, 2.664, 0.314], [-6.153, 5.329, 0.314], [0.0, 0.0, 0.314], [-1.538, 2.664, 0.314], [-3.077, 5.329, 0.314], [-6.153, 0.0, 2.206], [-7.692, 2.664, 2.206], [-3.077, 0.0, 2.206], [-4.615, 2.664, 2.206], [-6.153, 5.329, 2.206], [0.0, 0.0, 2.206], [-1.538, 2.664, 2.206], [-3.077, 5.329, 2.206], [-1.538, 0.888, 2.831], [-3.077, 3.553, 2.831], [-6.153, -1.776, 2.831], [-7.692, 0.888, 2.831], [-1.538, 6.217, 2.831], [-4.615, 6.217, 2.831], [-4.615, 0.888, 2.831], [-6.153, 3.553, 2.831], [-1.534, 0.885, 4.726], [-3.077, 3.544, 4.712], [-6.154, -1.771, 4.719], [-7.692, 0.883, 4.721], [-1.544, 6.214, 4.719], [-4.612, 6.219, 4.72], [-4.608, 0.892, 4.712], [-6.156, 3.553, 4.716], [-7.691, -0.891, 5.363], [-1.546, 4.432, 5.339], [-4.612, -0.878, 5.34], [-6.149, 1.772, 5.335], [-7.7, 4.445, 5.336], [-3.075, 7.106, 5.362], [-3.069, 1.771, 5.356], [-4.61, 4.438, 5.334], [-4.606, 4.438, 7.211], [-6.146, 1.767, 7.212], [-7.702, 4.446, 7.214], [-1.548, 4.428, 7.219], [-4.611, -0.874, 7.22], [-3.065, 1.768, 7.256], [-7.693, -0.893, 7.27], [-3.075, 7.108, 7.269], [-7.695, 2.653, 7.799], [-6.147, 5.338, 7.799], [-4.611, 2.662, 7.85], [-3.076, 5.324, 7.875], [-6.148, -0.001, 7.881], [-1.536, 2.667, 7.905], [-3.081, -0.007, 7.908], [-1.537, 7.991, 7.914], [-7.698, 2.642, 9.643], [-6.14, 5.345, 9.642], [-4.615, 2.664, 9.725], [-1.54, 2.675, 9.832], [-3.092, -0.01, 9.835], [-3.079, 5.325, 9.786], [-6.151, -0.001, 9.794], [-9.216, 5.317, 9.87], [-7.613, 4.394, 10.259], [-6.165, 1.824, 10.373], [-4.666, 4.427, 10.369], [-1.513, 4.482, 10.38], [-4.64, -0.94, 10.408], [-3.105, 1.789, 10.44], [-3.105, 7.072, 10.527], [-7.679, -0.855, 10.528], [-6.556, 3.817, 12.285], [-9.213, 5.307, 12.672], [-8.568, 2.187, 12.811], [-6.226, 6.288, 12.811], [-2.83, 1.606, 12.85], [-5.92, 0.998, 12.983], [-3.841, 4.659, 12.991], [-6.383, -1.112, 14.668], [-4.339, 2.51, 14.746], [-2.256, 6.1, 14.701], [-3.237, -0.444, 14.736], [-1.24, 2.986, 14.738], [-6.866, 3.956, 14.869], [-0.147, 0.083, 16.611], [-5.818, 0.95, 16.573], [-3.74, 4.553, 16.578], [-2.676, 1.534, 16.61], [-8.314, 2.366, 16.596], [-6.236, 6.0, 16.602], [-4.325, 2.501, 18.439], [-2.28, 6.052, 18.439], [-6.395, -1.06, 18.462], [-6.877, 3.943, 18.438], [-3.294, -0.469, 18.446], [-1.232, 3.068, 18.46], [-0.181, 0.06, 20.301], [-5.832, 0.999, 20.29], [-3.756, 4.574, 20.28], [-2.69, 1.558, 20.29], [-8.355, 2.434, 20.336], [-6.309, 5.967, 20.284], [-4.43, 2.636, 22.072], [-2.39, 6.074, 22.174], [-6.484, -1.003, 22.134], [-6.964, 4.017, 22.25], [-3.381, -0.464, 22.119], [-1.314, 3.093, 22.245]]}}], "notes_on_the_results": {"notes": ["the search could add or remove atoms at the chemical potentials given, as if from a reservoir, and the interface energy includes what that gained; had the two crystals been their only source, with pure elements left over, the same cells would give 2.23 J/m², or less if those elements reacted in turn"]}, "run_times": ["structure search with the learned potential PET-MAD, 5 runs (123 to 192 atoms): 422 to 854 s each on 16 vCPUs (AMD EPYC, Intel Xeon).", "r²SCAN relaxation in our DFT code, 4 runs (123 to 192 atoms): 76 to 215 s each on 16 vCPUs (AMD EPYC).", "r²SCAN single point in our DFT code (123 atoms): 279 s on 16 vCPUs (AMD EPYC).", "r²SCAN single point in our DFT code, 3 runs (164 to 192 atoms): 154 to 206 s each on 16 vCPUs (AMD EPYC)."]}